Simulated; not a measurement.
{"property": "formation energy and charge levels of a defect in a 2D semiconductor or insulator", "host": "monolayer GaSe (GaSe type)", "formula": "GaSe", "defect": "Bi on a site of Ga beside a vacancy on a site of Se", "symbol": "Bi_Ga–v_Se", "series": ["Atoms on a site of Ga, beside a vacancy on a site of Se, in monolayer GaSe, with what is put in changing", "Monolayers with Bi on the site of a cation beside a vacancy on the site of an anion, with the host changing"], "method": "Plane-wave PAW DFT in our DFT code, on a free-standing monolayer that repeats only in its plane, with no symmetry and no vibrations. r²SCAN+rVV10 made 85 rough relaxations in a cell of 48 sites at one k-point, from different sites, remade bonds, random moves and net spins, and from the lowest neutral shapes among 120 relaxations in a learned potential. The search had no starts from the learned potential PET-MAD. In 3,051 other cases its starts gave a neutral form over 0.1 eV (4% of a typical gap) below the other first starts' in 1.0%, and such a form of another defect in 2.4%. That test covered only neutral states. r²SCAN+rVV10 relaxed the lowest few at each charge in the main cell of 144 sites at Γ, and HSE06, which has no dispersion here, relaxed the lowest few of those, and each charge's shape at the next. r²SCAN+rVV10 also tried HSE06's lowest. rev-vdW-DF2 relaxed only r²SCAN+rVV10's lowest, or failing that HSE06's. Each of these three functionals has its own lattice, which is held. Forces were brought under 0.025 eV/Å. The charges from −2 to +2 were tried. The screened hybrid is a single point on HSE06's structure. It is r²SCAN with a share of exact exchange that follows the sheet's calculated screening, from 13% at short range to 100% at long range. Spin–orbit coupling is only in the values that name it, which are single points with any moment along the normal. Each listed charge's lowest state in the main cell was tested by our DFT code's search for lower electronic states. A charged cell is corrected to a lone defect by our own form of the dielectric-slab correction (after Komsa and others, Phys. Rev. X 4, 031044), with r²SCAN+rVV10's static polarisabilities and the far atoms' potentials. VASP 6.6.1 repeated r²SCAN+rVV10's structures as single points.", "lab_check_and_known_error": "This kind missed its lab check for levels, sites and ionisation energies, and passed it for the type of doping. The levels were measured by tunnelling in Mo and W dichalcogenides on substrates, while these sheets are free, and are themselves uncertain by 0.1 to 0.35 eV. With spin–orbit shifts added, HSE06's one-electron levels missed 21 measured depths by 0.30 eV on average (14% of the gap, against a mark of 10%), mostly by being shallower, and ordered 87% of clearly different pairs rightly. Its charge transition levels missed 12 by 0.29 eV (15%), the screened hybrid's by 0.27 (14%), and both ordered only 55% rightly. HSE06 had the measured type of doping in 24 of 26 cases, and the site, shape or spin in 10 of 14, some of them measured on thicker crystals, and two hosts' ionisation energies missed by 3% on average. Before doubtful measurements were set aside those were 25 of 29, 10 of 15 and, for three hosts, 6%. No formation energy was checked against a measurement. In r²SCAN+rVV10, and mostly in Mo and W dichalcogenides, a cell about twice as large moved formation energies and levels by 0.02 eV on average (under 1% of the mean energy or gap), though a shallow carrier's can move by 0.2. In that functional VASP repeated 49 formation energies to 0.02 eV on average (0.7% of their mean size), and 99 levels to under 0.01 eV (0.3% of the gap). In 59 cases from across this kind, a search with three times the starts found an HSE06 state that was over 0.1 eV lower (4% of a typical gap) at 10 of 195 charges, by up to 0.85 eV, though at none in a Mo or W dichalcogenide.", "definitions": "A defect counts as named while its guests stay near their sites and no other atom leaves its own by most of a bond. Other defects of the same atoms, such as swaps, weren't searched in full. Charge transition levels are thermodynamic, between the lowest shapes and spins found at each charge, and include the weakly screened energy of charging a sheet in vacuum. Of the band gaps, only the screened hybrid's and G₀W₀'s have that energy too, so a level just beyond another method's edge (a negative depth) can be inside a free sheet's gap. The screened hybrid's depths can be a few tenths of an eV too large, as its gap is mostly wider than G₀W₀'s and lacks spin–orbit coupling. A substrate or a dielectric would narrow the gap, and make donors and acceptors shallower. A carrier spreads over the cell if its mean weight on the outer half of the atoms is over 60% of that on all. A charge that is only such a carrier isn't counted, and a method that doesn't hold a charge has no value for its levels. A defect that is positive at mid-gap acts as a donor, and one that is negative as an acceptor, while a neutral one may still be a deep trap. There two charges are given where a level lies within 0.1 eV, and a neutral defect's spread carrier counts as given up. The screening length is 2π times the in-plane polarisability. One-electron levels are Kohn–Sham eigenvalues above that method's valence band, aligned by the far atoms with no charge correction. They're among the ten bands on either side of the last filled one, less those that spread over the cell. Without spin or spin–orbit coupling each holds two electrons. HSE06's solid reservoirs have r²SCAN+rVV10's cells, which are scaled to its own minimum unless they hold layers, chains or molecules. In a limit that is rich in one of the host's elements, the monolayer sets the other's, and no further compound is considered. A method in which the monolayer is unstable against its elements has no such limits. Heights count from the bent sheet, and nearest atoms are in Å from the defect's middle, with z along the normal. Moments are Hirshfeld's. A small v is a vacancy.", "notes": [], "host_values": {"lattice_constants_Å": {"HSE06": [3.776], "r²SCAN+rVV10": [3.751], "rev-vdW-DF2": [3.793]}, "bonds_in_HSE06_Å": {"Ga–Ga": [2.46], "Ga–Se": [2.47]}, "band_gap_eV": {"HSE06": 2.85, "screened hybrid": 3.74, "r²SCAN+rVV10": 2.59, "rev-vdW-DF2": 1.86, "r²SCAN+rVV10 with spin–orbit coupling": 2.57, "G₀W₀ from r²SCAN, on HSE06's structure": 3.68}, "valence_band_from_the_vacuum_eV": {"HSE06": -6.31, "screened hybrid": -6.79, "r²SCAN+rVV10": -6.08, "rev-vdW-DF2": -6.02, "r²SCAN+rVV10 with spin–orbit coupling": -6.06}, "static_screening_length_in_r²SCAN+rVV10_Å": 37.5, "carriers_trapped_by_the_perfect_sheet": {"about": "In the same cells and methods, the sheet with no defect was searched for a pair of holes or of electrons that traps itself, from joined atoms and broken bonds, and in HSE06 for a single carrier, from a few distortions. A positive depth means that they are lower trapped than in the band, and a negative one that the state is metastable. No barrier to trapping was calculated, and none of this was checked against a measurement.", "states": [{"carriers": "two electrons", "structure_in_HSE06": "One Ga lies 0.44 Å inwards and 0.91 Å sideways from a site of Ga, with 2 Ga at 2.42 and 2.65 Å and 2 Se at 2.49 Å. From it, that site's other neighbours are 1 Se at 3.48 Å. One Ga lies 0.45 Å inwards and 0.92 Å sideways from a site of Ga, with 2 Ga at 2.42 and 2.65 Å and 2 Se at 2.48 and 2.50 Å. From it, that site's other neighbours are 1 Se at 3.50 Å. Those two sites are 4.51 Å apart.", "transition": "(0/-2)", "below_the_conduction_band_eV": {"HSE06": -0.55, "screened hybrid": -0.11, "r²SCAN+rVV10": -0.57}}, {"carriers": "a hole", "structure_in_HSE06": "No bond is made or broken. The largest moment is 0.08 μB, on Se.", "transition": "(+1/0)", "above_the_valence_band_eV": {"HSE06": -0.27, "screened hybrid": 0.17}}, {"carriers": "two holes", "structure_in_HSE06": "Of the host's atoms, these have drawn apart: Ga–Ga from 2.46 to 4.26 Å.", "transition": "(+2/0)", "above_the_valence_band_eV": {"HSE06": -0.57, "screened hybrid": -0.21, "r²SCAN+rVV10": -0.91}}]}, "formation_energy_eV_per_formula_unit": {"HSE06": -1.42, "r²SCAN+rVV10": -1.26, "rev-vdW-DF2": -1.06}}, "formation_energy_when_neutral_eV": {"from solid Bi (R-3m), solid Ga (Cmce) and solid Se (P3_121)": {"HSE06": 3.72, "r²SCAN+rVV10": 3.63, "rev-vdW-DF2": 3.18, "r²SCAN+rVV10 in VASP": 3.61}, "on the two limits": "They are lower bounds, since a guest's own compounds with the host's elements may form first, which can raise them by several eV.", "Ga-rich, with Bi from solid Bi (R-3m)": {"HSE06": 2.3, "r²SCAN+rVV10": 2.37, "rev-vdW-DF2": 2.13}, "Se-rich, with Bi from solid Bi (R-3m)": {"HSE06": 2.3, "r²SCAN+rVV10": 2.37, "rev-vdW-DF2": 2.13}}, "energy_to_part_it_into_its_two_neutral_defects_eV": {"HSE06": 1.61, "r²SCAN+rVV10": 1.64, "rev-vdW-DF2": 1.22}, "charge_with_the_Fermi_level_at_mid_gap": {"HSE06": "0", "screened hybrid": "0", "r²SCAN+rVV10": "0", "rev-vdW-DF2": "0"}, "charges_stable_within_the_gap": {"HSE06": [2, 1, 0, -1, -2], "screened hybrid": [2, 1, 0, -1, -2]}, "charge_transition_levels": [{"transition": "(+2/+1)", "from_the_vacuum_eV": {"HSE06": -6.15, "screened hybrid": -6.26, "r²SCAN+rVV10": -6.26, "rev-vdW-DF2": -6.26, "r²SCAN+rVV10 with spin–orbit coupling": -6.28, "r²SCAN+rVV10 in VASP": -6.26}, "above_the_valence_band_eV": {"HSE06": 0.16, "screened hybrid": 0.53, "r²SCAN+rVV10": -0.18, "rev-vdW-DF2": -0.24, "r²SCAN+rVV10 with spin–orbit coupling": -0.22}, "below_the_conduction_band_eV": {"HSE06": 2.68, "screened hybrid": 3.21, "r²SCAN+rVV10": 2.77, "rev-vdW-DF2": 2.1, "r²SCAN+rVV10 with spin–orbit coupling": 2.79}}, {"transition": "(+1/0)", "from_the_vacuum_eV": {"HSE06": -5.62, "screened hybrid": -5.67, "r²SCAN+rVV10": -5.63, "rev-vdW-DF2": -5.67, "r²SCAN+rVV10 with spin–orbit coupling": -5.69, "r²SCAN+rVV10 in VASP": -5.63}, "above_the_valence_band_eV": {"HSE06": 0.7, "screened hybrid": 1.12, "r²SCAN+rVV10": 0.45, "rev-vdW-DF2": 0.35, "r²SCAN+rVV10 with spin–orbit coupling": 0.37}, "below_the_conduction_band_eV": {"HSE06": 2.15, "screened hybrid": 2.61, "r²SCAN+rVV10": 2.14, "rev-vdW-DF2": 1.52, "r²SCAN+rVV10 with spin–orbit coupling": 2.2}}, {"transition": "(0/-1)", "from_the_vacuum_eV": {"HSE06": -4.67, "screened hybrid": -4.79, "r²SCAN+rVV10": -4.67, "rev-vdW-DF2": -4.75, "r²SCAN+rVV10 with spin–orbit coupling": -4.64, "r²SCAN+rVV10 in VASP": -4.68}, "above_the_valence_band_eV": {"HSE06": 1.64, "screened hybrid": 2.0, "r²SCAN+rVV10": 1.41, "rev-vdW-DF2": 1.27, "r²SCAN+rVV10 with spin–orbit coupling": 1.42}, "below_the_conduction_band_eV": {"HSE06": 1.21, "screened hybrid": 1.74, "r²SCAN+rVV10": 1.18, "rev-vdW-DF2": 0.59, "r²SCAN+rVV10 with spin–orbit coupling": 1.15}}, {"transition": "(-1/-2)", "from_the_vacuum_eV": {"HSE06": -3.91, "screened hybrid": -3.94, "r²SCAN+rVV10": -3.82, "rev-vdW-DF2": -3.98, "r²SCAN+rVV10 with spin–orbit coupling": -3.77, "r²SCAN+rVV10 in VASP": -3.82}, "above_the_valence_band_eV": {"HSE06": 2.41, "screened hybrid": 2.85, "r²SCAN+rVV10": 2.27, "rev-vdW-DF2": 2.04, "r²SCAN+rVV10 with spin–orbit coupling": 2.29}, "below_the_conduction_band_eV": {"HSE06": 0.44, "screened hybrid": 0.88, "r²SCAN+rVV10": 0.32, "rev-vdW-DF2": -0.18, "r²SCAN+rVV10 with spin–orbit coupling": 0.28}}], "agreement_of_the_methods": "HSE06, r²SCAN+rVV10 and rev-vdW-DF2 agree on the sign of the formation energy from the elements, and span 0.54 eV, or 15% of the largest. HSE06, screened hybrid, r²SCAN+rVV10 and rev-vdW-DF2 agree on its charge at mid-gap. From the vacuum, the 4 functionals' (+2/+1) levels span 0.11 eV, or 4% of HSE06's gap. From the vacuum, the 4 functionals' (+1/0) levels span 0.05 eV, or 2% of HSE06's gap. From the vacuum, the 4 functionals' (0/-1) levels span 0.12 eV, or 4% of HSE06's gap. From the vacuum, the 4 functionals' (-1/-2) levels span 0.16 eV, or 6% of HSE06's gap.", "states": [{"charge": 2, "method": "HSE06", "net_spin_μB": 0, "structure": "One Bi lies 0.14 Å outwards and 0.45 Å sideways from a site of Ga, with 2 Se at 2.69 Å and 1 Ga at 2.76 Å. A site of Se is empty, and around it Ga–Ga is 4.50 Å, against 3.78 Å in the perfect sheet. The two sites are 2.46 Å apart.", "Bader_charges_e": ["Bi +0.48"], "one_electron_levels_in_the_gap_eV": {"HSE06": ["1.61: empty, 53% on Ga, 35% on Se, 12% on Bi", "1.85: empty, 42% on Ga, 35% on Se, 23% on Bi", "2.70 (×2): empty, 54% on Ga, 42% on Se", "2.73: empty, 48% on Ga, 40% on Se, 13% on Bi"], "r²SCAN+rVV10 with spin–orbit coupling": ["1.12 (×2): empty", "1.34 (×2): empty", "2.16 (×2): empty", "2.34 (×2): empty", "2.39 (×2): empty", "2.47 (×2): empty"]}, "charge_correction_eV": 2.9, "nearest_atoms": ["Bi 0.00 -0.87 1.31", "Se 1.94 -2.41 2.35", "Se -1.94 -2.41 2.35", "Ga 0.00 -1.41 -1.39", "Ga -2.25 2.15 1.04", "Ga 2.25 2.15 1.04", "Se -1.88 4.11 2.37", "Se 1.88 4.11 2.37", "Se 3.77 0.87 2.38", "Se -3.77 0.87 2.38", "Ga 1.88 -4.63 1.17", "Ga -1.88 -4.63 1.17"]}, {"charge": 1, "method": "HSE06", "net_spin_μB": 1, "structure": "One Bi lies 0.16 Å outwards and 0.75 Å sideways from a site of Ga, with 2 Se at 2.72 and 2.98 Å and 2 Ga at 2.75 and 3.11 Å. A site of Se is empty, and around it Ga–Ga is 4.21 Å, against 3.78 Å in the perfect sheet. The two sites are 2.46 Å apart.", "largest_moments_μB": ["Bi 0.23", "Se 0.23", "Ga 0.21", "Ga 0.07"], "Bader_charges_e": ["Bi +0.34"], "one_electron_levels_in_the_gap_eV": {"HSE06": ["0.62: up, filled, 42% on Se, 37% on Ga, 21% on Bi", "1.67: up, empty, 47% on Ga, 36% on Se, 17% on Bi", "2.76: up, empty, 49% on Se, 48% on Ga", "2.85: up, empty, 56% on Ga, 38% on Se, 5% on Bi", "1.53: down, empty, 40% on Se, 39% on Ga, 20% on Bi", "1.72: down, empty, 48% on Ga, 35% on Se, 17% on Bi"], "r²SCAN+rVV10 with spin–orbit coupling": ["0.51: filled", "1.02: empty", "1.23: empty", "1.31: empty", "2.35: empty", "2.38: empty", "2.45 (×2): empty", "2.52: empty"]}, "charge_correction_eV": 0.73, "nearest_atoms": ["Bi -0.03 -0.72 1.33", "Se -1.88 -2.44 2.34", "Ga -0.03 -1.40 -1.33", "Se 2.00 -2.58 2.46", "Ga -1.98 1.69 1.03", "Ga 2.22 1.94 1.04", "Se -1.81 3.82 2.28", "Ga -1.81 -4.70 1.21", "Se 1.91 3.94 2.33", "Se 3.79 0.72 2.38", "Ga 1.94 -4.72 1.28", "Ga 3.83 -1.52 1.27"], "next_states_found": [{"higher_by_eV": {"HSE06": 0.09}, "net_spin_μB": 1, "structure": "One Bi lies 0.33 Å outwards and 0.51 Å sideways from a site of Ga, with 2 Se at 2.75 Å and 1 Ga at 2.79 Å. A site of Se is empty, and around it Ga–Ga is 3.85 Å, against 3.78 Å in the perfect sheet. The two sites are 2.46 Å apart."}]}, {"charge": 0, "method": "HSE06", "net_spin_μB": 0, "structure": "One Bi lies 0.06 Å outwards and 1.10 Å sideways from a site of Ga, with 3 Ga at 2.73, 2.80 and 3.04 Å and 1 Se at 2.81 Å. From it, that site's other neighbours are 1 Se at 3.38 Å. A site of Se is empty, and around it Ga–Ga is 4.13 Å, against 3.78 Å in the perfect sheet. The two sites are 2.46 Å apart. The sheet bends by 0.2 Å across the cell.", "Bader_charges_e": ["Bi +0.14"], "one_electron_levels_in_the_gap_eV": {"HSE06": ["0.05: filled, 64% on Se, 35% on Ga", "0.63: filled, 48% on Se, 34% on Ga, 19% on Bi", "1.72: empty, 44% on Ga, 37% on Se, 19% on Bi"], "r²SCAN+rVV10 with spin–orbit coupling": ["0.04 (×2): filled", "0.57 (×2): filled", "1.28 (×2): empty", "2.51 (×2): empty"]}, "nearest_atoms": ["Bi -0.06 -0.54 1.24", "Se -1.77 -2.49 2.34", "Ga -0.02 -1.46 -1.33", "Ga 2.14 1.55 1.11", "Ga -1.99 1.46 0.94", "Se 2.06 -2.79 2.61", "Se -1.81 3.61 2.22", "Ga -1.74 -4.78 1.27", "Se 1.91 3.69 2.29", "Ga 2.01 -4.84 1.39", "Ga 3.82 -1.76 1.39", "Ga -3.76 -1.60 1.19", "Se 3.87 0.52 2.42"], "next_states_found": [{"higher_by_eV": {"HSE06": 0.06}, "net_spin_μB": 0, "structure": "One Bi lies 1.15 Å sideways from a site of Ga, with 3 Ga at 2.73 and 2.84 (×2) Å and 2 Se at 3.06 and 3.09 Å. A site of Se is empty, and around it Ga–Ga is 4.13 Å, against 3.78 Å in the perfect sheet. The two sites are 2.46 Å apart."}, {"higher_by_eV": {"HSE06": 0.09}, "net_spin_μB": 0, "structure": "One Bi lies 0.44 Å outwards and 0.41 Å sideways from a site of Ga, with 2 Se at 2.74 Å and 1 Ga at 2.85 Å. A site of Se is empty, and around it Ga–Ga is 2.83 Å, against 3.78 Å in the perfect sheet. The two sites are 2.46 Å apart."}]}, {"charge": -1, "method": "HSE06", "net_spin_μB": 1, "structure": "One Bi lies 0.28 Å outwards and 1.21 Å sideways from a site of Ga, with 3 Ga at 2.76 (×2) and 2.83 Å and 1 Se at 3.12 Å. From it, that site's other neighbours are 1 Se at 3.34 Å. A site of Se is empty, and around it Ga–Ga is 3.96 Å, against 3.78 Å in the perfect sheet. The two sites are 2.46 Å apart. The sheet bends by 0.2 Å across the cell.", "largest_moments_μB": ["Bi 0.26", "Ga 0.17", "Se 0.17", "Ga 0.07"], "Bader_charges_e": ["Bi +0.10"], "one_electron_levels_in_the_gap_eV": {"HSE06": ["0.08: up, filled, 64% on Se, 35% on Ga", "0.13: up, filled, 63% on Se, 34% on Ga", "0.63: up, filled, 47% on Se, 36% on Ga, 17% on Bi", "0.96: up, filled, 42% on Se, 37% on Ga, 21% on Bi", "0.10: down, filled, 64% on Se, 35% on Ga", "0.15: down, filled, 63% on Se, 33% on Ga", "0.82: down, filled, 47% on Se, 35% on Ga, 18% on Bi", "1.70: down, empty, 40% on Ga, 38% on Se, 22% on Bi"], "r²SCAN+rVV10 with spin–orbit coupling": ["0.09 (×2): filled", "0.16 (×2): filled", "0.60: filled", "0.75: filled", "1.01: filled", "1.38: empty"]}, "charge_correction_eV": 0.72, "nearest_atoms": ["Bi -0.02 0.08 1.52", "Ga -0.02 -0.85 -1.07", "Ga 2.00 2.02 1.09", "Se -1.96 -2.15 2.51", "Ga -1.96 1.98 1.03", "Se 2.06 -2.28 2.65", "Se -1.85 4.17 2.26", "Se 1.86 4.20 2.28", "Ga -1.86 -4.30 1.38", "Ga 1.94 -4.32 1.44", "Ga 3.78 -1.21 1.39", "Ga -3.79 -1.14 1.30"]}, {"charge": -2, "method": "HSE06", "net_spin_μB": 0, "structure": "One Bi lies 0.67 Å inwards and 0.90 Å sideways from a site of Se, with 3 Ga at 2.73 (×2) and 2.78 Å. A site of Ga is empty, and around it Ga–Se is 4.40 Å, against 4.22 Å in the perfect sheet and Se–Se is 4.23 Å, against 3.78 Å in the perfect sheet. The two sites are 2.46 Å apart. The sheet bends by 0.3 Å across the cell.", "Bader_charges_e": ["Bi +0.09"], "one_electron_levels_in_the_gap_eV": {"HSE06": ["0.22: filled, 63% on Se, 36% on Ga", "0.27: filled, 62% on Se, 34% on Ga, 5% on Bi", "0.86: filled, 48% on Se, 35% on Ga, 17% on Bi", "1.10: filled, 43% on Se, 37% on Ga, 20% on Bi"], "r²SCAN+rVV10 with spin–orbit coupling": ["0.03 (×2): filled", "0.22 (×2): filled", "0.31 (×2): filled", "0.83 (×2): filled", "1.17 (×2): filled"]}, "charge_correction_eV": 2.91, "nearest_atoms": ["Bi 0.00 0.13 1.80", "Ga 0.00 -0.78 -0.83", "Ga -1.87 1.99 1.10", "Ga 1.87 1.99 1.10", "Se -2.12 -2.32 2.70", "Se 2.12 -2.33 2.71", "Se -1.86 4.21 2.29", "Se 1.86 4.21 2.29", "Ga 1.93 -4.35 1.49", "Ga -1.93 -4.35 1.49", "Ga 3.78 -1.20 1.42", "Ga -3.78 -1.20 1.42"]}], "lowest_neutral_shapes_of_the_search": [{"method": "r²SCAN+rVV10, roughly, in the small cell", "above_the_lowest_eV": 0.0, "net_spin_μB": 0, "structure": "One Bi lies 0.46 Å outwards and 0.47 Å sideways from a site of Ga, with 2 Se at 2.77 Å and 2 Ga at 2.83 and 3.24 Å. A site of Se is empty, and around it Ga–Ga is 2.86 Å, against 3.75 Å in the perfect sheet. The two sites are 2.46 Å apart."}, {"method": "r²SCAN+rVV10, roughly, in the small cell", "above_the_lowest_eV": 0.01, "net_spin_μB": 0, "structure": "One Bi lies 0.08 Å outwards and 1.10 Å sideways from a site of Ga, with 3 Ga at 2.72, 2.79 and 2.93 Å and 1 Se at 2.89 Å. From it, that site's other neighbours are 1 Se at 3.28 Å. A site of Se is empty, and around it Ga–Ga is 4.04 Å, against 3.75 Å in the perfect sheet. The two sites are 2.45 Å apart."}, {"method": "r²SCAN+rVV10, roughly, in the small cell", "above_the_lowest_eV": 0.07, "net_spin_μB": 2, "structure": "One Bi lies 0.28 Å outwards and 0.96 Å sideways from a site of Ga, with 3 Ga at 2.76 and 2.98 (×2) Å and 2 Se at 3.00 Å. A site of Se is empty, and around it Ga–Ga is 3.86 Å, against 3.75 Å in the perfect sheet. The two sites are 2.45 Å apart."}, {"method": "r²SCAN+rVV10, roughly, in the small cell", "above_the_lowest_eV": 1.08, "net_spin_μB": 0, "structure": "One Bi lies 0.62 Å inwards and 1.00 Å sideways from a site of Ga, with 3 Ga at 2.69 and 3.20 (×2) Å and 2 Se at 2.71 Å. A site of Se is empty, and around it Ga–Ga is 2.64 Å, against 3.75 Å in the perfect sheet. The two sites are 2.46 Å apart. Of the host's atoms, these have drawn together: Ga–Ga from 3.75 to 2.64 Å."}], "run_times": ["r²SCAN+rVV10 single point in our DFT code (48 atoms): 17 s on 4 vCPUs (AMD EPYC).", "r²SCAN+rVV10 rough relaxations of the search, up to eight in turn, in our DFT code, 18 runs (47 atoms): 68 to 1,875 s each on 4 vCPUs (AMD EPYC 9755).", "relaxations with a learned potential, and not DFT (47 atoms): 6 s on one shared H100.", "r²SCAN+rVV10 single point in our DFT code, 7 runs (143 to 144 atoms): 64 to 331 s each on 16 vCPUs (AMD EPYC, AMD EPYC 9755).", "r²SCAN+rVV10 relaxation in our DFT code, 8 runs (143 atoms): 232 to 546 s each on 16 vCPUs (AMD EPYC 9755).", "HSE06 single point in our DFT code (144 atoms): 14 s on one H200.", "HSE06 relaxation in our DFT code, 17 runs (143 atoms): 16 to 61 s each on one H100.", "HSE06 search for a lower electronic state in our DFT code, 7 runs (143 atoms): 41 to 68 s each on one H100.", "r²SCAN+rVV10 search for a lower electronic state in our DFT code, 7 runs (143 atoms): 437 to 1,096 s each on 16 vCPUs (AMD EPYC 9755).", "screened hybrid single point in our DFT code (144 atoms): 48 s on one H200.", "screened hybrid single point with a search for a lower electronic state in our DFT code, 5 runs (143 atoms): 59 to 180 s each on one H100.", "rev-vdW-DF2 single point in our DFT code (144 atoms): 47 s on 16 vCPUs (AMD EPYC).", "rev-vdW-DF2 relaxation with a search for a lower electronic state in our DFT code, 5 runs (143 atoms): 199 to 901 s each on 16 vCPUs (AMD EPYC 9755).", "r²SCAN+rVV10 spin–orbit single point in our DFT code (144 atoms): 16 s on one H200.", "r²SCAN+rVV10 spin–orbit single point with a search for a lower electronic state in our DFT code, 5 runs (143 atoms): 16 to 49 s each on one H100."]}